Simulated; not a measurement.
{"formula": "Ti4Ir5Zn", "space_group": "P4/mmm", "property": "orbital make-up of the electronic states", "method": {"name": "r²SCAN, with Löwdin's projections of the states", "program": "our DFT code", "known_error": "In our tests on 61 crystals, our DFT code and VASP agreed within 0.05 eV on a centre and 1 point on a share nine times in ten, but another choice of orbitals often changes a share by 10 to 60% of itself, and typically moves a centre by 0.1 eV, or by 0.3 for an early metal's d and 0.7 for a metal's p."}, "notes": ["Our DFT code projects the states on free atoms' orbitals, made orthogonal by Löwdin's method, and our own script averages over energy, so counts and shares are approximate.", "A shell's centre is the mean energy of the middle 80% of its filled states, over all its element's atoms, and its marks are the means around their 10% and 90% points. Its count includes its share of the bonds, so a formally empty shell has one too.", "In our tests against measurement (in arXiv:1505.05245 and arXiv:2007.11150), r²SCAN put the d states of Zn and Cd 1.6 to 3.2 eV too high.", "Energies are from the Fermi level, and states are counted down to −12 eV, or −17 for Ti 3d and Zn 3d. A shell may have gaps between its marks, so its centre is a mean and needn't be a level. Weight in a distant band can pull a mark far out, and the centre too.", "Densities of states are of both spins, and are converged to about 5%, except beside narrow peaks and in dips. Those at the Fermi level are averaged over about 0.1 eV, so beside a steep edge they take in its tail.", "The rest of the states lies in shells that aren't named, such as most elements' outer s, or in no orbital, as between the atoms. Most metals' empty p shells aren't projected on, so their neighbours' counts and shares take in part of that weight.", "These states are calculated without spin–orbit coupling, which would split Ir 5d."], "structure": {"cell": {"a": 2.962, "c": 16.665}, "sites": [["Ti", "2g", 0, 0, 0.1037], ["Ti", "2g", 0, 0, 0.3096], ["Ir", "1c", 0.5, 0.5, 0], ["Ir", "2h", 0.5, 0.5, 0.2081], ["Ir", "2h", 0.5, 0.5, 0.4023], ["Zn", "1b", 0, 0, 0.5]], "relaxed_in": "r²SCAN", "starting_structure": "a calculated one from the Alexandria database"}, "values": {"filled_shells": {"Ti 3d": {"electrons_per_atom": 2.8, "centre_eV": -3.11, "lower_mark_eV": -5.5, "upper_mark_eV": -0.5}, "Ir 5d": {"electrons_per_atom": 8.0, "centre_eV": -3.63, "lower_mark_eV": -5.5, "upper_mark_eV": -1.7}, "Zn 3d": {"electrons_per_atom": 10.0, "centre_eV": -7.46, "lower_mark_eV": -7.9, "upper_mark_eV": -6.1}}, "states_at_the_fermi_level_per_eV_per_atom": 0.63, "mean_states_per_eV_per_atom_in_ranges_from_the_fermi_level": {"−1.5 to 0 eV": 0.42, "−0.3 to 0 eV": 0.46, "0 to 0.3 eV": 0.84, "0 to 1.5 eV": 1.12}, "shares_at_the_fermi_level_percent": {"Ti 3d": 66, "Ir 5d": 23, "the rest": 10}, "states_at_the_fermi_level_per_eV_per_atom_of_its_element": {"Ti 3d": 1.04, "Ir 5d": 0.29, "Zn 3d": 0.007}}, "ground_state": {"method": "r²SCAN", "program": "our DFT code", "energy_above_hull_meV_per_atom": 46, "magnetic_order": "none"}, "notes_on_the_results": {"notes": ["Within 1.5 eV of the Fermi level the density of states, per eV and atom and averaged over about 0.1 eV, is highest (1.54) at the upper end of that range. Within 1.5 eV of the Fermi level it is lowest (0.29) at −1.00 eV."]}, "run_times": {"this_property": ["Our DFT code, r²SCAN single point with density of states (10 atoms, 432 k-points, 1,936-point k-mesh for the density of states): 28 s on 16 vCPUs (Intel Xeon)."]}}